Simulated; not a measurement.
{"formula": "Pb3(SeO3)2I2", "space_group": "C2/c", "property": "effective masses", "method": {"name": "r²SCAN without spin–orbit coupling or phonons, as the bare bands' conductivity masses, averaged over each edge's carriers at 300 K", "program": "The DFT code and BoltzTraP2 26.3.1", "known_error": "Without spin–orbit coupling, masses in compounds of Tl, Pb, Bi, Po or At can be far off, and in our tests on two lead chalcogenides were about four times the measured ones or more."}, "notes": ["A carrier's mass is the harmonic mean over directions.", "The distance to the next band is the least at one k-point, among the states within 0.1 eV of the edge.", "Spin–orbit coupling on its heavy atoms can change the masses markedly.", "Coordinates of k are in the reciprocal axes of the conventional cell.", "The remaining notes are on the crystal's structure and ground state.", "The gap in r²SCAN is typically 20 to 30% too narrow, by our tests.", "With spin–orbit coupling a gap in r²SCAN is usually too narrow, so it needn't be nearer the real one than the gap without."], "caution": "Some of these results are doubtful; see the notes after them.", "values": {"electron_mass_mₑ": 0.54, "electron_masses_by_direction_mₑ": {"along b": 0.47, "at 6° from [101]": 0.53, "at 2° from [10−1]": 0.66}, "electron_density_of_states_mass_mₑ": 0.55, "effective_density_of_conduction_states_at_300_K_per_cm3": 1e+19, "conduction_bottom_at": "zone-boundary point k = (1, 0, 0)", "distance_to_the_next_conduction_band_eV": 0.21, "hole_mass_mₑ": 2.0, "hole_masses_by_direction_mₑ": {"along [101]": 0.92, "along b": 3.5, "at 6° from [10−1]": 7.6}, "hole_density_of_states_mass_mₑ": 4.6, "effective_density_of_valence_states_at_300_K_per_cm3": 2.5e+20, "valence_top_at": "near k = (0.25, 0, −0.25)", "distance_to_the_next_valence_band_eV": 0.0}, "structure": {"cell": {"a": 13.522, "b": 5.794, "c": 14.618, "beta": 93.76}, "sites": [["Pb", "4e", 0, 0.0772, 0.25], ["Pb", "8f", 0.2056, 0.4758, 0.8455], ["Se", "8f", 0.1018, 0.491, 0.6313], ["I", "8f", 0.1403, 0.0109, 0.946], ["O", "8f", 0.0171, 0.4515, 0.3501], ["O", "8f", 0.1368, 0.2683, 0.7043], ["O", "8f", 0.1555, 0.2853, 0.1978]], "relaxed_in": "r²SCAN", "starting_structure": "a calculated one from the Materials Project"}, "ground_state": {"method": "r²SCAN", "program": "dft", "energy_above_hull_meV_per_atom": 0, "magnetic_order": "none"}, "notes_on_the_results": {"notes": ["HSE06 puts the valence top at zone-boundary point k = (1, 0, 0), so the holes' masses may differ from these.", "With spin–orbit coupling the valence top is at Γ, so the holes' masses may differ from these.", "The remaining notes are on the crystal's structure and ground state.", "The ground state's band edges weren't searched for again with spin–orbit coupling, so its gap with that may be too wide."]}, "run_times": {"this_property": ["r²SCAN single point with band energies, 6 runs (26 atoms, 16 k-points): from 15 s (bands at 30 k-points) to 1.7 min (bands at 320 k-points) on 16 vCPUs (AMD EPYC), summing to 4.8 min.", "r²SCAN single point with band energies (26 atoms, 16 k-points, bands at 1 k-point): 20 s on 4 vCPUs (AMD EPYC).", "BoltzTraP2, band interpolation and Boltzmann transport (26 atoms, 10 bands, 698 irreducible k-points): 26 s on 4 vCPUs (AMD EPYC).", "Together these used 79 vCPU-minutes."]}}